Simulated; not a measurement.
{"material": "Cu(111) on BaWO₄(101) (scheelite structure)", "family": "metal films on oxides and halides", "design": {"metal": "Cu(111)", "substrate": "BaWO4(101)"}, "interface": "Cu(111) on BaWO₄(101) (scheelite structure)", "metal_structure": "fcc", "model": "A clean film on a clean face, at 0 K. It is strained to a common cell with at least six of its atoms to a layer, and never to a smaller one or a multiple of that, even where the two lattices match, so it usually meets the face at many different sites. The work of adhesion is the work to part them, or twice the metal's surface energy if that is less. The contact angle follows from it by the Young–Dupré equation.", "method": "r²SCAN+rVV10 with PAW at 450 eV, in the DFT code. The learned potential PET-MAD searched for the face's reconstruction and the film's placing, and DFT relaxed the lowest that it found, with the ceramic's lower half held and the film's outer layers rigid. There is no dipole correction. Each material's crystal and surface energy, and an insulator's band edges, were calculated once beforehand, and aren't among this design's timed runs.", "check_against_measurements": {"summary": "The work of adhesion was compared with published wetting, mostly read at second hand (Harding 1970, Ogino 1973, Li 1992, Gladkikh 2015, and others). Nearly all is of liquid drops, whose works were divided by 0.78, the median ratio of the liquids' measured tensions to the calculated surface energies. On 46 pairs, changes were 0.73 J/m² off, against 0.84 for predicting none, but changes of substrate alone were no better than predicting none, and Fe, Co and Ni on silica came out about 1 J/m² too low. So the least change is supported only for a change of metal. A single contact angle, fitted to all pairs, does better, at 0.60. Pairs that reacted in the laboratory were left out, though some are allowed here, such as Ti on MgO. The angle was not scored, and the height and the barrier are unchecked. Three pairs that were found later, on Y₂O₃ and BaTiO₃, were missed by 0.4 to 0.6 J/m², and leave those figures nearly as they are. Only 16 of the listed crystals were compared, so the rest are unchecked, as are films of Sb, Bi and compounds.", "properties": {"work of adhesion": {"bar": "missed, with an error in a change of 0.73 J/m² where at most 0.45 was allowed, and 73% of signs right where 80% were needed", "least_change_taken_as_resolved": "0.8 J/m²"}}, "failed": {"a work of adhesion's change between two substrates": "an error in a change of 0.68 J/m², against a bar of 0.45 and 0.60 for predicting no change"}}, "known_limit": "The work to part is the strained film's, while the metal's surface energy is the unstrained one. The contact angle, the cap on the work of adhesion and any interface energy therefore mix the two, and may be biased where the strain changes the film's area by over 5%, as it does in this cell. The size of that bias wasn't calculated.", "warnings": ["There is no Hubbard U, and no spin unless the metal is a magnet, so electrons that pass to the oxide's cations are poorly described."], "work_of_adhesion_J_per_m2": 0.49, "work_to_part_J_per_m2": 0.49, "work_to_part_before_sides_relax_J_per_m2": 0.67, "work_to_part_by_PET_MAD_J_per_m2": 0.25, "given_back_as_sides_relax_J_per_m2": {"film": 0.12, "ceramic": 0.06}, "contact_angle_degrees": 138, "metal_surface_energy_J_per_m2": 1.85, "ceramic_surface_energy_mean_of_both_faces_J_per_m2": 0.69, "first_layer_above_highest_ceramic_atom_angstrom": 2.46, "first_layer_to_nearest_ceramic_atom": {"Cu–Ba": {"least_angstrom": 3.11, "mean_angstrom": 3.82, "film_atoms": 15, "film_atoms_near_the_least": 3, "near_means_within_angstrom": 0.35}, "Cu–O": {"least_angstrom": 2.08, "mean_angstrom": 3.3, "film_atoms": 15, "film_atoms_near_the_least": 2, "near_means_within_angstrom": 0.35}, "Cu–W": {"least_angstrom": 3.41, "mean_angstrom": 4.5, "film_atoms": 15, "film_atoms_near_the_least": 2, "near_means_within_angstrom": 0.35}}, "in_the_top_angstrom_of_a_cell_of_the_bare_face": "3 O and 1 Ba", "area_angstrom2": 77.3, "film_principal_strains": [-0.0023, -0.0592], "angle_as_laid_between_film_shortest_in_plane_bond_and_face_shortest_repeat_degrees": 10.7, "k_mesh": [4, 3, 1], "electron_barrier_with_HSE06_edges_eV": 3.08, "ceramic_HSE06_gap_on_its_mesh_eV": 6.33, "barrier_range_over_the_middle_atoms_eV": 0.29, "barrier_definition": "The bulk's HSE06 conduction edge, lined up on the electrostatic potential at the slab's middle atoms, less the slab's r²SCAN+rVV10 Fermi level. The range is the span of those atoms' line-ups. That span is between single sites of a thin, relaxed slab, and isn't the mean's error. In 173 test designs the innermost atoms alone moved the mean by at most about 0.25 eV.", "bulk_HSE06_and_r2SCAN_edges_seconds_on_16_CPUs": 168, "crystals": ["BaWO₄ is indexed in I41/a, with a = 5.615 Å, c = 12.570 Å, as DFT relaxed it. It started from the Materials Project's entry mp-19048, which PET-MAD relaxed first."], "structure_relaxed_by_PET_MAD": {"cell_angstrom": [[-5.314, 5.199, 0.0], [-9.554, -5.199, 0.0], [0.0, 0.0, 28.854]], "elements": ["Ba", "Ba", "O", "O", "O", "O", "O", "O", "W", "W", "O", "O", "O", "O", "W", "W", "O", "O", "O", "O", "O", "O", "Ba", "Ba", "Ba", "Ba", "O", "O", "O", "O", "O", "O", "W", "W", "O", "O", "O", "O", "W", "W", "O", "O", "O", "O", "O", "O", "Ba", "Ba", "Cu", "Cu", "Cu", "Cu", "Cu", "Cu", "Cu", "Cu", "Cu", "Cu", "Cu", "Cu", "Cu", "Cu", "Cu", "Cu", "Cu", "Cu", "Cu", "Cu", "Cu", "Cu", "Cu", "Cu", "Cu", "Cu", "Cu", "Cu", "Cu", "Cu", "Cu", "Cu", "Cu", "Cu", "Cu", "Cu", "Cu", "Cu", "Cu", "Cu", "Cu", "Cu", "Cu", "Cu", "Cu", "Cu", "Cu", "Cu", "Cu", "Cu", "Cu", "Cu", "Cu", "Cu", "Cu", "Cu", "Cu", "Cu", "Cu", "Cu"], "positions_angstrom": [[-14.29, -0.306, 5.621], [-6.856, -0.306, 5.621], [-9.397, -1.08, 5.5], [-7.277, 4.12, 5.5], [-12.181, -1.762, 5.849], [-4.746, -1.762, 5.849], [-4.798, 1.242, 6.377], [-12.232, 1.242, 6.377], [-10.581, -1.795, 6.611], [-8.46, 3.404, 6.611], [-10.093, -3.506, 6.879], [-7.972, 1.693, 6.879], [-5.365, 3.645, 7.792], [-7.485, -1.554, 7.792], [-4.781, 1.962, 7.989], [-6.901, -3.237, 7.989], [-10.613, -0.937, 8.184], [-3.179, -0.937, 8.184], [-3.159, 2.045, 8.727], [-10.593, 2.045, 8.727], [-5.85, 0.991, 9.04], [-7.97, -4.208, 9.04], [-1.073, 0.438, 9.259], [-8.507, 0.438, 9.259], [-12.134, -1.06, 10.478], [-4.72, -1.12, 10.491], [-5.247, 3.653, 10.819], [-7.374, -1.578, 10.802], [-10.038, -2.7, 11.038], [-7.915, 2.462, 10.991], [-2.644, 0.213, 11.701], [-10.128, 0.259, 11.832], [-8.435, -2.587, 11.829], [-6.313, 2.582, 11.771], [-5.639, 0.935, 11.986], [-7.766, -4.236, 12.053], [-3.119, 2.826, 12.852], [-5.284, -2.362, 13.004], [-2.598, 1.158, 13.21], [-10.189, 1.14, 13.376], [-8.46, -1.83, 13.418], [-6.403, 3.238, 13.402], [-10.507, -3.982, 13.819], [-8.594, 1.138, 14.111], [-3.633, 0.5, 14.545], [-11.34, 0.465, 14.619], [-13.887, -0.429, 14.131], [-6.402, -0.28, 14.166], [-17.451, 3.072, 17.065], [-13.862, -0.379, 17.257], [-19.702, 2.399, 17.13], [-15.705, 1.321, 17.101], [-16.154, -1.072, 17.093], [-16.647, -3.502, 17.158], [-17.987, 0.637, 16.514], [-18.431, -1.775, 17.106], [-18.911, -4.206, 17.118], [-20.177, -0.03, 17.246], [-20.703, -2.449, 17.135], [-11.61, 0.325, 16.635], [-22.462, -0.736, 17.214], [-13.412, 2.036, 17.118], [-15.172, 3.758, 17.095], [-16.572, 4.231, 19.087], [-12.994, 0.744, 19.214], [-13.496, -1.707, 19.252], [-14.794, 2.471, 19.2], [-15.283, 0.051, 19.234], [-15.774, -2.366, 19.214], [-17.057, 1.773, 19.144], [-17.556, -0.609, 19.097], [-18.038, -3.071, 19.211], [-19.298, 1.088, 19.219], [-19.798, -1.363, 19.245], [-20.302, -3.792, 19.159], [-21.578, 0.397, 19.255], [-22.069, -2.051, 19.24], [-23.855, -0.309, 19.222], [-10.34, 0.11, 21.298], [-12.112, 1.843, 21.298], [-12.606, -0.584, 21.298], [-13.883, 3.576, 21.298], [-14.377, 1.149, 21.298], [-14.871, -1.277, 21.298], [-16.148, 2.882, 21.298], [-16.642, 0.456, 21.298], [-17.136, -1.97, 21.298], [-18.413, 2.189, 21.298], [-18.907, -0.237, 21.298], [-19.401, -2.663, 21.298], [-20.678, 1.496, 21.298], [-21.172, -0.93, 21.298], [-22.944, 0.803, 21.298], [-17.494, 3.229, 23.354], [-13.951, -0.237, 23.354], [-19.759, 2.536, 23.354], [-15.722, 1.496, 23.354], [-16.216, -0.93, 23.354], [-16.71, -3.356, 23.354], [-17.987, 0.803, 23.354], [-18.481, -1.623, 23.354], [-18.975, -4.05, 23.354], [-20.253, 0.11, 23.354], [-20.746, -2.317, 23.354], [-11.686, 0.456, 23.354], [-22.518, -0.584, 23.354], [-13.457, 2.189, 23.354], [-15.228, 3.922, 23.354]]}, "structure_relaxed_by_DFT": {"cell_angstrom": [[-5.314, 5.199, 0.0], [-9.554, -5.199, 0.0], [0.0, 0.0, 28.854]], "elements": ["Ba", "Ba", "O", "O", "O", "O", "O", "O", "W", "W", "O", "O", "O", "O", "W", "W", "O", "O", "O", "O", "O", "O", "Ba", "Ba", "Ba", "Ba", "O", "O", "O", "O", "O", "O", "W", "W", "O", "O", "O", "O", "W", "W", "O", "O", "O", "O", "O", "O", "Ba", "Ba", "Cu", "Cu", "Cu", "Cu", "Cu", "Cu", "Cu", "Cu", "Cu", "Cu", "Cu", "Cu", "Cu", "Cu", "Cu", "Cu", "Cu", "Cu", "Cu", "Cu", "Cu", "Cu", "Cu", "Cu", "Cu", "Cu", "Cu", "Cu", "Cu", "Cu", "Cu", "Cu", "Cu", "Cu", "Cu", "Cu", "Cu", "Cu", "Cu", "Cu", "Cu", "Cu", "Cu", "Cu", "Cu", "Cu", "Cu", "Cu", "Cu", "Cu", "Cu", "Cu", "Cu", "Cu", "Cu", "Cu", "Cu", "Cu", "Cu", "Cu"], "positions_angstrom": [[-14.29, -0.306, 5.621], [-6.856, -0.306, 5.621], [-9.397, -1.08, 5.5], [-7.277, 4.12, 5.5], [-12.181, -1.762, 5.849], [-4.746, -1.762, 5.849], [-4.798, 1.242, 6.377], [-12.232, 1.242, 6.377], [-10.581, -1.795, 6.611], [-8.46, 3.404, 6.611], [-10.093, -3.506, 6.879], [-7.972, 1.693, 6.879], [-5.365, 3.645, 7.792], [-7.485, -1.554, 7.792], [-4.781, 1.962, 7.989], [-6.901, -3.237, 7.989], [-10.613, -0.937, 8.184], [-3.179, -0.937, 8.184], [-3.159, 2.045, 8.727], [-10.593, 2.045, 8.727], [-5.85, 0.991, 9.04], [-7.97, -4.208, 9.04], [-1.073, 0.438, 9.259], [-8.507, 0.438, 9.259], [-12.132, -1.071, 10.465], [-4.711, -1.113, 10.483], [-5.244, 3.659, 10.818], [-7.368, -1.565, 10.794], [-10.035, -2.704, 11.015], [-7.917, 2.461, 10.999], [-2.639, 0.212, 11.664], [-10.108, 0.235, 11.768], [-8.433, -2.583, 11.809], [-6.313, 2.593, 11.777], [-5.618, 0.952, 11.982], [-7.741, -4.224, 12.016], [-3.101, 2.821, 12.83], [-5.273, -2.378, 12.95], [-2.586, 1.148, 13.182], [-10.161, 1.123, 13.314], [-8.474, -1.837, 13.403], [-6.41, 3.264, 13.403], [-10.488, -3.994, 13.776], [-8.557, 1.131, 14.033], [-3.63, 0.484, 14.506], [-11.311, 0.443, 14.55], [-13.855, -0.425, 14.078], [-6.395, -0.318, 14.115], [-17.442, 3.073, 17.028], [-13.867, -0.382, 17.186], [-19.697, 2.399, 17.08], [-15.692, 1.33, 17.046], [-16.153, -1.068, 17.036], [-16.643, -3.497, 17.088], [-17.972, 0.644, 16.516], [-18.427, -1.774, 17.04], [-18.903, -4.199, 17.053], [-20.181, -0.032, 17.178], [-20.695, -2.452, 17.085], [-11.604, 0.321, 16.642], [-22.457, -0.732, 17.146], [-13.404, 2.038, 17.065], [-15.162, 3.763, 17.019], [-16.564, 4.229, 19.042], [-12.99, 0.743, 19.149], [-13.492, -1.704, 19.19], [-14.789, 2.473, 19.139], [-15.277, 0.05, 19.173], [-15.769, -2.366, 19.153], [-17.052, 1.77, 19.089], [-17.55, -0.611, 19.046], [-18.032, -3.071, 19.147], [-19.296, 1.087, 19.153], [-19.795, -1.36, 19.182], [-20.297, -3.791, 19.103], [-21.573, 0.397, 19.192], [-22.066, -2.049, 19.178], [-23.847, -0.308, 19.156], [-10.338, 0.114, 21.233], [-12.109, 1.847, 21.233], [-12.603, -0.579, 21.233], [-13.88, 3.58, 21.233], [-14.374, 1.154, 21.233], [-14.868, -1.272, 21.233], [-16.145, 2.887, 21.233], [-16.639, 0.461, 21.233], [-17.133, -1.965, 21.233], [-18.41, 2.194, 21.233], [-18.904, -0.232, 21.233], [-19.398, -2.658, 21.233], [-20.675, 1.501, 21.233], [-21.169, -0.926, 21.233], [-22.94, 0.808, 21.233], [-17.491, 3.234, 23.289], [-13.948, -0.232, 23.289], [-19.756, 2.54, 23.289], [-15.719, 1.501, 23.289], [-16.213, -0.926, 23.289], [-16.707, -3.352, 23.289], [-17.984, 0.808, 23.289], [-18.478, -1.619, 23.289], [-18.972, -4.045, 23.289], [-20.25, 0.114, 23.289], [-20.744, -2.312, 23.289], [-11.683, 0.461, 23.289], [-22.515, -0.579, 23.289], [-13.454, 2.194, 23.289], [-15.225, 3.927, 23.289]]}, "notes_on_the_results": {"warnings": ["The ceramic's top, from which the height is taken, is at its highest O, and 0.27 Å above the bare face's. Of the atoms in its outer 1 Å, 3 of 6 O have risen by 0.12 to 0.27 Å, 1 of 1 W has risen by 0.16 Å and 1 of 6 O has sunk by 0.13 Å. The rest have kept their heights within 0.1 Å."]}, "run_times": ["search of a film's placings with PET-MAD (108 atoms): 180 s on 16 vCPUs (AMD EPYC).", "r²SCAN+rVV10 relaxation of a slab, 5 runs (48 to 108 atoms): 96 to 748 s each on 16 vCPUs (AMD EPYC, Intel Xeon).", "r²SCAN+rVV10 levels of a slab (108 atoms): 175 s on 16 vCPUs (AMD EPYC)."]}